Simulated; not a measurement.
{"formula": "InPS4", "space_group": "I-4", "property": "point defect", "of": {"defect": "S on In's site"}, "method": {"name": "HSE06 supercell at one k-point, with the atoms held where r²SCAN left them after a search in PBEsol, and corrected for its size", "program": "VASP 6.6.1, with our DFT code for the band gap and the permittivities, and pydefect 0.10.1 for the correction", "known_error": "This sort of defect wasn't checked systematically, but donors' levels deeper than 0.1 eV were 0.3 eV from measured ones on average, and anion vacancies' 0.5 eV; it binds localised holes less deeply than our study in r²SCAN, by up to 2 eV in the widest gaps."}, "notes": ["Charges from +3 to −1 were calculated, in a supercell of 48 atoms whose images lie 11.5 Å apart. There, at one mean-value k-point, away from Γ, VASP relaxed 14 defect structures with PBEsol, and then, with r²SCAN, the best at each charge that the defect held. A relaxation stops, often at its first step in the second functional, once it is predicted to gain under 4 meV more in the first or 8 meV in the second, and that gain is counted. One that runs out of steps may have up to 50 meV left. The size correction (after Kumagai and Oba) uses a static permittivity of 7.6 to 10.1 by axis.", "VASP then ran HSE06 on six of the defect's structures and on the perfect cell, with the atoms held. Those are the states that were stable in r²SCAN or might become so, and the hybrid hasn't tested any other charge. The valence-band top is the perfect cell's highest level, moved by r²SCAN's step from its k-point to the true top, and the gap of 3.5 eV is HSE06's by our DFT code.", "Only the nearest neighbours are listed, so longer bonds may be left out.", "The remaining notes are on the crystal's structure and ground state.", "The gap in r²SCAN is typically 20 to 30% too narrow, by our tests."], "caution": "Some of these results are doubtful; see the notes after them.", "structure": {"cell": {"a": 5.757, "c": 9.043}, "sites": [["In", "2a", 0, 0, 0], ["P", "2c", 0, 0.5, 0.25], ["S", "8g", 0.1953, 0.2688, 0.3693]], "relaxed_in": "r²SCAN", "starting_structure": "a measured one from the Crystallography Open Database"}, "values": {"host_band_gap_eV": 3.5, "stable_charges": [3, 2, 1, 0, -1], "transition_levels": [{"charges": "+3/+2", "above_valence_band_eV": 0.08, "below_conduction_band_eV": 3.42}, {"charges": "+2/+1", "above_valence_band_eV": 0.3, "below_conduction_band_eV": 3.2}, {"charges": "+1/0", "above_valence_band_eV": 0.95, "below_conduction_band_eV": 2.55}, {"charges": "0/-1", "above_valence_band_eV": 1.06, "below_conduction_band_eV": 2.43}]}, "ground_state": {"method": "r²SCAN", "program": "our DFT code", "energy_above_hull_meV_per_atom": 0, "magnetic_order": "none"}, "notes_on_the_results": {"notes": ["As the Fermi level rises through the gap, the defect's charge goes from +3 to +2, then +1, then 0, then −1. (+3/+2) lies 0.08 eV above the valence-band top and 3.42 eV below the conduction-band bottom. (+2/+1) lies 0.30 eV above the valence-band top and 3.20 eV below the conduction-band bottom. (+1/0) lies 0.95 eV above the valence-band top and 2.55 eV below the conduction-band bottom. (0/−1) lies 1.06 eV above the valence-band top and 2.43 eV below the conduction-band bottom.", "Counting from the valence-band top, the study from r²SCAN's energies, in the same gap, has (+3/+2) at 0.00 eV; (+2/+1) at 0.26 eV; (+1/0) unsettled at 0.68 eV; (0/−1) at 1.36 eV. That study's energy at a charge of 0 isn't plain r²SCAN's, whose self-interaction tends to spread a carrier. The trapped hole's energy is taken from its orbital, as calculated in the same structure without that carrier.", "At a charge of +3, it has 3 S at 2.09 to 2.13 Å, where In had 4 S at 2.50 Å (of which 1 S is now 3.22 Å away), and one S atom has moved 0.8 Å off its site, and two S have formed a bond of 2.13 Å. At a charge of +2, with one unpaired electron and 56% of the atoms' spin on one S, it has 2 S at 2.04 to 2.11 Å, where In had 4 S at 2.50 Å (of which 2 S are now 2.99 to 3.16 Å away), and lies 0.5 Å off the site, and 3 S atoms have moved 0.6 to 0.8 Å off their sites, and two S have formed a bond of 2.15 Å. At a charge of +1, it has 3 S at 2.08 to 2.15 Å, where In had 4 S at 2.50 Å (of which 1 S is now 3.39 Å away), and 2 S atoms have moved 0.7 to 0.8 Å away from the defect's site. At a charge of 0, with one unpaired electron and 58% of the atoms' spin on one S, it has 2 S at 2.02 to 2.14 Å, where In had 4 S at 2.50 Å (of which 2 S are now 3.23 Å away), and lies 0.7 Å off the site, and 2 S atoms have moved 0.7 to 0.8 Å away from the defect's site. At a charge of −1, it has 2 S at 2.00 to 2.16 Å, where In had 4 S at 2.50 Å (of which 2 S are now 3.08 to 3.89 Å away), and lies 1.0 Å off the site, and 4 S atoms have moved 0.6 to 0.7 Å off their sites.", "With self-interaction taken out, the study in r²SCAN traps a hole 1.36 eV from the valence-band top, at a charge of 0. Methods can differ by half an eV or more on such a carrier, even on one structure.", "That near the valence-band top, and at so high a charge, (+3/+2) and (+2/+1) may not lie in the gap at all, given the error of the correction for the cell's size.", "The charges +2 and 0 are stable by 0.11 eV at most, which is within this method's error, so they may not all be stable. HSE06 often makes so wide a gap too narrow, by a few tenths of an eV or, in the widest, by over 2 eV, so levels may lie further from one edge or both than is given, and one just inside the true gap may be missed.", "The remaining notes are on the crystal's structure and ground state.", "Learned potentials relaxed some other structures of this formula and put them higher, and DFT didn't calculate them, so one may still be lower."]}, "run_times": {"this_property": ["Our DFT code, r²SCAN single point (6 atoms, 4×4×4 k-mesh): 6 s on 4 vCPUs (AMD EPYC).", "Our DFT code, HSE06 single point with band energies (6 atoms, 4×4×4 k-mesh, bands at 1 k-point): 15 s on 16 vCPUs (AMD EPYC).", "Our DFT code, r²SCAN single point with band energies (6 atoms, 5×5×5 k-mesh, bands at 4 k-points): 7 s on 4 vCPUs (AMD EPYC).", "Our DFT code, r²SCAN DFPT Γ-point phonons, permittivity and Born charges with their ground state (6 atoms, 5×5×5 k-mesh, further k-points of its own for the field's response): 17 s on 16 vCPUs (AMD EPYC).", "pydefect, finite-size charge corrections, 26 runs: 2 to 3 s each on 4 vCPUs (AMD EPYC), summing to 55 s.", "Its runs, timed or not, include those on the perfect crystal, and the semilocal search for the defect's structures."]}}